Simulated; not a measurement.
{"formula": "Ce2Si7", "space_group": "Cmmm", "property": "optical response and colour of a metal", "method": {"name": "r²SCAN", "program": "dft", "known_error": "In our tests on 21 metals, its reflectance near 633 nm missed the measured one by 4 percentage points in the median, but by 19 to 28 in copper, TiN and AuAl₂, and in an earlier test by 38 in VN."}, "notes": ["The spectrum is that of independent particles, without local fields or spin–orbit coupling. The free electrons' damping isn't calculated, but taken as 0.1 eV. The transitions between bands are smeared by 0.1 eV, and their lifetimes, which would smooth peaks and dips, are left out.", "A reflectance is a flat surface's at normal incidence, and the colour is that of its mirror reflection in daylight. They and ε are means over polarisations. The film is free-standing and has that mean ε, and the sunlight is AM1.5G. The sphere is far smaller than the wavelength, and a value for a range is a mean over photon energy. The dip is the lowest clear local minimum from 390 to 750 nm, and its place is only rough.", "Correlation, which makes the electrons of a narrow f band heavier, is left out, so the real plasma energies are probably lower. r²SCAN misplaces the f levels of Ce, so the transitions from or to them are unreliable.", "The lowest plasmon is taken as the first energy at which ε₁ rises through zero with an ε₂ under 2, or under 5 if that zero is sharp. The strongest peak of energy loss can lie far higher. Over 8 eV ε₁ often grazes zero, so the plasmon can be many eV wide, and another zero could have counted. Its energy hasn't been tested against measurement.", "The remaining notes are on the crystal's structure and ground state.", "r²SCAN leaves the 4f electron of trivalent Ce at the Fermi level, which can make an insulator a metal. A partly filled 4f shell has several states in r²SCAN, and a calculation can end in one that is up to 0.1 eV per atom above the lowest."], "values": {"unscreened_plasma_energy_of_free_electrons_eV": 3.97, "least_unscreened_plasma_energy_over_polarisations_eV": 3.62, "polarisation_of_plasmon_and_onset": "along c", "lowest_plasmon_eV": 16.42, "interband_onset_eV": null, "reflectance_percent": {"450 nm": 63, "550 nm": 64, "633 nm": 66, "650 nm": 67}, "permittivity_at_633_nm": {"ε1": -6.3, "ε2": 38}, "dip_in_reflectance": {"wavelength_nm": 440, "reflectance_percent": 63}, "interband_ε2": {"0.5 eV": 102, "0.75 eV": 70, "1 eV": 55, "1.25 eV": 52, "1.5 eV": 52, "2 eV": 37, "3 eV": 27, "5 eV": 10}, "plasmonic_quality_−ε1/ε2_at_633_nm": 0.17, "colour_CIELAB": {"L*": 84, "a*": 1, "b*": 1, "C*": 1}, "sunlight_absorbed_by_an_opaque_piece_percent": 33, "daylight_through_a_10_nm_film_percent": 12, "width_of_hyperbolic_range_eV": 0.0, "absorption_of_a_small_sphere_in_water_um2_per_um3": {"400 to 700 nm": 8.4, "700 to 1350 nm": 2.8}, "mean_interband_ε2_from_800_to_2500_nm": 62}, "structure": {"cell": {"a": 7.061, "b": 9.903, "c": 4.445}, "sites": [["Ce", "4i", 0, 0.2951, 0], ["Si", "2c", 0.5, 0, 0.5], ["Si", "4g", 0.1796, 0, 0], ["Si", "8q", 0.1909, 0.1312, 0.5]], "relaxed_in": "r²SCAN", "starting_structure": "a calculated one from the Materials Project"}, "ground_state": {"method": "r²SCAN", "program": "dft", "energy_above_hull_meV_per_atom": 150, "magnetic_order": "none"}, "notes_on_the_results": {"notes": ["The free electrons' plasma energy is 3.97 eV (3.9 along a, 3.6 along b and 4.3 along c). The plasmon is given for light polarised along c, where the crystal conducts best. That polarisation's ε₁ first rises through zero at 0.83 eV, but with an ε₂ of 58 that is too damped to count as a plasmon. The lowest zero that is sharp, or has little loss, is the plasmon at 16.42 eV.", "For light polarised along c, the ε₂ of the transitions between bands is already over 1 at 0.3 eV, the lowest energy that is looked at, so no onset is given. A clear window, in which it stays under 1 just above the plasmon, is looked for only where the plasmon lies under 5 eV.", "At 633 nm, depending on the polarisation, it reflects 67% along a, 67% along b and 65% along c, a contrast of 3 points by the unrounded values.", "The absorption of a small sphere of it in water has no strong, clear peak between 0.5 and 5 eV, but rises to 41 μm² per μm³ by 5 eV. The sphere's plasmon needs ε₁ near −3.5 and a small ε₂.", "From 0.83 eV to 1.35 eV, ε₁ is negative for one polarisation and positive for another, and that is the widest of several such stretches. But to count as hyperbolic it has to be larger in size than ε₂ in both, and no such range is 0.05 eV wide. Within that stretch it comes nearest at 0.94 eV, where ε is −5.9 + 67i along a, −7.2 + 57i along b and 7.4 + 56i along c."]}, "run_times": {"this_property": ["r²SCAN single point with independent-particle optics (9 atoms, 360 k-points, 71 empty bands): 12 min on 4 vCPUs (AMD EPYC)."]}}